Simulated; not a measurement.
{"formula": "YZrCo4", "space_group": "F-43m", "property": "plasma frequency and Fermi velocity", "method": {"name": "r²SCAN", "program": "The DFT code and BoltzTraP2 26.3.1", "known_error": "In our tests on 28 metals, its plasma frequencies missed the measured ones by 13% in the median and were mostly too high, most of all in the magnets Fe and FeSn, at 1.7 and 2.6 times the measured."}, "notes": ["BoltzTraP2 interpolated the bands from 84 irreducible k-points. The sums over the Fermi surface are at 300 K, without spin–orbit coupling. The plasma frequency is Drude's, unscreened. All electrons are taken to have one mean free path λ, which isn't calculated. Correlations that make electrons heavier are left out.", "These are the figures of the magnetic order that is given, and can change much with that order.", "The remaining notes are on the crystal's structure and ground state.", "r²SCAN puts the magnetic metals Cr, Fe and Co too low in energy beside many of their compounds, so one that has been made can seem unstable, most of all where that element is among its competing phases.", "r²SCAN can give a metal moments that are too large, or that the real one lacks, and can choose the wrong order."], "values": {"plasma_frequency_eV": 3.36, "rms_fermi_velocity_1e5_m_per_s": 3.14, "resistivity_times_mean_free_path_1e-16_ohm_m2": 15.5, "spin_polarisation_of_current_percent": 43}, "structure": {"cell": {"a": 7.047}, "sites": [["Y", "4a", 0, 0, 0], ["Zr", "4c", 0.25, 0.25, 0.25], ["Co", "16e", 0.6247, 0.6247, 0.6247]], "relaxed_in": "r²SCAN", "starting_structure": "a calculated one from the Alexandria database"}, "ground_state": {"method": "r²SCAN", "program": "dft", "energy_above_hull_meV_per_atom": 77, "magnetic_order": "ferrimagnetic"}, "notes_on_the_results": {"notes": ["The mean plasma frequency is 2.84 eV for the majority spin and 1.79 eV for the minority spin, which add in squares. In these sums the two spins have 0.25 and 0.39 states per eV and atom, with root-mean-square velocities of 4.27 and 2.14 × 10⁵ m/s. With one relaxation time, the current's spin polarisation is 43%, in favour of the majority spin."]}, "run_times": {"this_property": ["r²SCAN single point with band energies, 2 runs (6 atoms, 1,024 k-points, spin-polarised): 19 s (bands at 45 k-points) and 22 s (bands at 84 k-points) on 4 vCPUs (AMD EPYC).", "r²SCAN single point with band energies (6 atoms, 1,024 k-points, bands at 320 k-points, spin-polarised): 21 s on 16 vCPUs (AMD EPYC).", "BoltzTraP2, band interpolation and Boltzmann transport, 2 runs (6 atoms, 12 bands): 7 s (84 irreducible k-points) and 8 s (45 irreducible k-points) on 4 vCPUs (AMD EPYC).", "Together these used 9.3 vCPU-minutes."]}}